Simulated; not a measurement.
{"formula": "CrTaSe4", "space_group": "P2/m", "property": "one free layer's structure and bands, and the energy to peel it off the crystal", "method": {"name": "r²SCAN+rVV10", "program": "dft", "known_error": "Layers with moments or a Hubbard U are all but untested against measurement, and in our tests of r²SCAN+rVV10 on others its exfoliation energies lay within the wide scatter of measurements for three crystals and 35% under the one measurement for a fourth, and of gapless layers only graphene has been compared, whose work function it put 0.3 eV too low."}, "notes": ["The layer's values leave out spin–orbit coupling.", "The free layer keeps the order of spins that it has within the crystal, and no other was tried.", "r²SCAN can give a metal moments that the real one lacks, so the layer's may be false, and so may the bands that it has with them.", "The shortest contact between the crystal's layers is Se–Se.", "The layer was relaxed with about 14 Å of vacuum between its images, keeping its symmetry, and wasn't tested for distortions or unstable vibrations. Its cell is converged to about 0.3% by its stress, with any steps made between relaxations in fixed cells.", "The space group and the ground state are the bulk crystal's, as are the sizes of the errors in the later notes, though their warnings about the method hold for the layer too.", "The remaining notes are on the crystal's structure and ground state.", "Without a U, r²SCAN+rVV10 can turn an insulating sulfide or selenide with moments into a metal, as r²SCAN did GaV₄S₈ in our tests, though most such metals had no gap in HSE06 either.", "r²SCAN+rVV10 can give a metal moments that are too large, or that the real one lacks, and can choose the wrong order."], "caution": "Some of these results are doubtful; see the notes after them.", "structure": {"free_layer": {"layer_group_in_its_standard_setting": "p2/m11", "cell": {"a": 3.547, "b": 12.152, "gamma": 90.0}, "columns": ["element", "x", "y", "height_Å", "moment_within_its_sphere_μB"], "atoms": [["Cr", 0.0, 0.0, 0.0, -2.78], ["Cr", 0.0, 0.5, 0.0, 2.78], ["Ta", 0.5, 0.25, 0.0, 0.0], ["Ta", 0.5, 0.75, 0.0, 0.0], ["Se", 0.0, 0.1637, -1.562, 0.02], ["Se", 0.0, 0.6637, -1.562, -0.02], ["Se", 0.5, 0.4194, -1.512, -0.05], ["Se", 0.5, 0.9194, -1.512, 0.05], ["Se", 0.5, 0.0806, 1.512, 0.05], ["Se", 0.5, 0.5806, 1.512, -0.05], ["Se", 0.0, 0.3363, 1.562, -0.02], ["Se", 0.0, 0.8363, 1.562, 0.02]], "relaxed_in": "r²SCAN+rVV10"}, "bulk_crystal": {"cell": {"a": 6.076, "b": 3.547, "c": 6.61, "beta": 107.49}, "sites": [["Cr", "1a", 0, 0, 0], ["Ta", "1e", 0.5, 0.5, 0], ["Se", "2m", 0.2469, 0, 0.7524], ["Se", "2n", 0.2399, 0.5, 0.2399]], "relaxed_in": "r²SCAN+rVV10", "starting_structure": "a calculated one from the Alexandria database"}}, "values": {"exfoliation_energy_meV_per_Å2": 19.6, "exfoliation_energy_meV_per_atom": 70, "exfoliation_energy_from_a_better_stacking_meV_per_Å2": 21.0, "layer_band_gap_eV": 0.0, "layer_states_at_fermi_level_per_eV_per_atom": 0.14, "layer_band_overlap_eV": 0.24, "layer_work_function_eV": 5.49, "layer_magnetic_order": "antiferromagnetic", "layer_thickness_between_outermost_nuclei_Å": 3.12, "layer_strain_when_freed_percent": 0.0, "layer_spacing_in_the_crystal_Å": 6.3, "shortest_contact_between_layers_Å": 3.76}, "ground_state": {"method": "r²SCAN+rVV10", "program": "dft", "energy_above_hull_meV_per_atom": 0, "magnetic_order": "antiferromagnetic"}, "notes_on_the_results": {"notes": ["By an estimate from runs of rigid layers, the crystal would gain 1.4 meV/Å² by sliding its layers to another stacking.", "The layer's bands overlap only slightly, and the method makes gaps too narrow, so the real layer may have one.", "The cell given is the layer's magnetic one, with 2 times the area of its chemical cell."]}, "run_times": {"this_property": ["r²SCAN+rVV10 single point, 11 runs (12 atoms, spin-polarised): from 23 s (80 k-points, cell with vacuum) to 2.0 min (880 k-points) on 16 vCPUs (AMD EPYC), summing to 14 min.", "r²SCAN+rVV10 relaxation in a fixed cell, 3 runs (12 atoms, 80 k-points, spin-polarised, cell with vacuum, 4 steps): 28 to 31 s each on 16 vCPUs (AMD EPYC), summing to 89 s.", "r²SCAN+rVV10 single point with band energies, 3 runs (12 atoms, 80 k-points, spin-polarised, cell with vacuum): from 27 s (bands at 15 k-points) to 61 s (bands at 107 k-points) on 16 vCPUs (AMD EPYC), summing to 1.9 min.", "Together these used 4.5 vCPU-hours."]}}